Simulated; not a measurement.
{"series": "dissociative adsorption, as the cover of the other sites changes (reaction: PH₂C(CH₃)₃(g) → PH₂* + C(CH₃)₃*; crystal: Si; face: (001)-2×1; at the two atoms of one dimer (bare Si and bare Si))", "what_changes": "the cover of the other sites", "about": "These values are gathered from the members' own records, and the series may have further members that aren't given here. A pair of members is compared in the methods that have both. The methods disagree on it if two put it in opposite orders, each by more than any stated margin, and it's otherwise too close to tell if one is within that margin. Signs are counted likewise. A percentage is null where the mean size is within the margin. Agreement between methods doesn't show that they're right.", "quantities": [{"quantity": "the adsorption energy, in eV", "methods_and_checks": ["Plane-wave PAW DFT on slabs in the DFT code, with no zero-point terms. A learned potential proposed the structures, r²SCAN+rVV10 converged them, and any other method is a single point on those. This sort of step missed our check against measurements. Against 3 measured activation energies of hydrides' and HCl's sticking on Si(001) and Ge(001), with zero-point terms added and the lowest of our mechanisms for each, r²SCAN+rVV10 was off by 0.33 eV on average (98% of their mean size), and too low in each. On the same structures the error was 0.26 eV (77%) in HSE06-D3(BJ), 0.21 eV (62%) in rev-vdW-DF2, 0.19 eV (57%) in RPBE. An apparent activation energy of sticking is only a rough measure of the saddle's energy from the gas. RPBE has no dispersion term, so can put a state that dispersion binds, as it does a large adsorbed molecule, far too high. The methods' agreement is therefore also counted without it."], "members": [{"member": "Cl", "r²SCAN+rVV10": -2.06, "HSE06-D3(BJ)": -2.27, "rev-vdW-DF2": -1.91, "RPBE": -0.9}, {"member": "H", "r²SCAN+rVV10": -1.64, "HSE06-D3(BJ)": -1.83, "rev-vdW-DF2": -1.48, "RPBE": -0.59}], "agreement": {"margin": 0.03, "all methods but RPBE": {"on_each_member's_sign": {"agree": 2, "disagree": 0}, "on_each_pair's_order": {"agree": 1, "disagree": 0}}, "all methods": {"on_each_member's_sign": {"agree": 2, "disagree": 0}, "on_each_pair's_order": {"agree": 1, "disagree": 0}}, "HSE06-D3(BJ) against r²SCAN+rVV10": {"on_each_member's_sign": {"agree": 2, "disagree": 0}, "on_each_pair's_order": {"agree": 1, "disagree": 0}, "mean_difference": -0.2, "mean_absolute_difference_as_percent_of_the_mean_size": 10.8, "mean_absolute_difference_in_changes_between_members_as_percent_of_their_mean_size": 4.8}, "rev-vdW-DF2 against r²SCAN+rVV10": {"on_each_member's_sign": {"agree": 2, "disagree": 0}, "on_each_pair's_order": {"agree": 1, "disagree": 0}, "mean_difference": 0.155, "mean_absolute_difference_as_percent_of_the_mean_size": 8.4, "mean_absolute_difference_in_changes_between_members_as_percent_of_their_mean_size": 2.4}, "RPBE against r²SCAN+rVV10": {"on_each_member's_sign": {"agree": 2, "disagree": 0}, "on_each_pair's_order": {"agree": 1, "disagree": 0}, "mean_difference": 1.1, "mean_absolute_difference_as_percent_of_the_mean_size": 59.7, "mean_absolute_difference_in_changes_between_members_as_percent_of_their_mean_size": 26.2}}}, {"quantity": "the reaction energy, in eV", "methods_and_checks": ["Plane-wave PAW DFT on slabs in the DFT code, with no zero-point terms. A learned potential proposed the structures, r²SCAN+rVV10 converged them, and any other method is a single point on those. This sort of step missed our check against measurements. Against 3 measured activation energies of hydrides' and HCl's sticking on Si(001) and Ge(001), with zero-point terms added and the lowest of our mechanisms for each, r²SCAN+rVV10 was off by 0.33 eV on average (98% of their mean size), and too low in each. On the same structures the error was 0.26 eV (77%) in HSE06-D3(BJ), 0.21 eV (62%) in rev-vdW-DF2, 0.19 eV (57%) in RPBE. An apparent activation energy of sticking is only a rough measure of the saddle's energy from the gas. RPBE has no dispersion term, so can put a state that dispersion binds, as it does a large adsorbed molecule, far too high. The methods' agreement is therefore also counted without it."], "members": [{"member": "Cl", "r²SCAN+rVV10": -2.49, "HSE06-D3(BJ)": -2.63, "rev-vdW-DF2": -2.24, "RPBE": -0.63}, {"member": "H", "r²SCAN+rVV10": -2.79, "HSE06-D3(BJ)": -2.95, "rev-vdW-DF2": -2.56, "RPBE": -1.52}], "agreement": {"margin": 0.03, "all methods but RPBE": {"on_each_member's_sign": {"agree": 2, "disagree": 0}, "on_each_pair's_order": {"agree": 1, "disagree": 0}}, "all methods": {"on_each_member's_sign": {"agree": 2, "disagree": 0}, "on_each_pair's_order": {"agree": 1, "disagree": 0}}, "HSE06-D3(BJ) against r²SCAN+rVV10": {"on_each_member's_sign": {"agree": 2, "disagree": 0}, "on_each_pair's_order": {"agree": 1, "disagree": 0}, "mean_difference": -0.15, "mean_absolute_difference_as_percent_of_the_mean_size": 5.7, "mean_absolute_difference_in_changes_between_members_as_percent_of_their_mean_size": 6.7}, "rev-vdW-DF2 against r²SCAN+rVV10": {"on_each_member's_sign": {"agree": 2, "disagree": 0}, "on_each_pair's_order": {"agree": 1, "disagree": 0}, "mean_difference": 0.24, "mean_absolute_difference_as_percent_of_the_mean_size": 9.1, "mean_absolute_difference_in_changes_between_members_as_percent_of_their_mean_size": 6.7}, "RPBE against r²SCAN+rVV10": {"on_each_member's_sign": {"agree": 2, "disagree": 0}, "on_each_pair's_order": {"agree": 1, "disagree": 0}, "mean_difference": 1.57, "mean_absolute_difference_as_percent_of_the_mean_size": 59.3, "mean_absolute_difference_in_changes_between_members_as_percent_of_their_mean_size": 196.7}}}]}